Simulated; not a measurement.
{"formula": "CsAgBe2Cl6", "space_group": "C2/c", "property": "electric field gradients and quadrupole couplings", "method": {"name": "r²SCAN+rVV10", "program": "dft", "known_error": "In our tests on 74 crystals, 83 quadrupole couplings of various elements lay typically 10% from the measured ones, and within 25% four times in five, though small ones can be far off."}, "notes": ["The gradients are for atoms at rest. Vzz is the tensor's principal value of largest size. A coupling is the size of eQVzz/h, for the isotope's tabulated quadrupole moment Q (Stone, IAEA, INDC(NDS)-0833, 2021). A site's number counts its element's sites in the structure's order.", "The remaining notes are on the crystal's structure and ground state.", "r²SCAN+rVV10 puts Cu's and Ag's filled d levels too high, so such a compound's gap is typically 1 to 2 eV too narrow, and can close."], "caution": "Some of these results are doubtful; see the notes after them.", "structure": {"cell": {"a": 8.726, "b": 18.025, "c": 7.453, "beta": 110.98}, "sites": [["Cs", "4e", 0, 0.1465, 0.25], ["Ag", "4e", 0, 0.5187, 0.25], ["Be", "8f", 0.1951, 0.3762, 0.202], ["Cl", "8f", -0.0209, 0.3818, -0.0003], ["Cl", "8f", 0.2002, 0.2162, 0.7226], ["Cl", "8f", 0.1967, 0.0313, 0.6903]], "relaxed_in": "r²SCAN+rVV10", "starting_structure": "a calculated one from the Alexandria database"}, "values": {"sites": {"Cs": {"Vzz_1e21_V_per_m2": 4.77, "asymmetry": 0.23, "isotope": "133Cs", "quadrupole_coupling_size_MHz": 0.396, "highest_NQR_line_MHz": 0.084}, "Ag": {"Vzz_1e21_V_per_m2": -3.56, "asymmetry": 0.54}, "Be": {"Vzz_1e21_V_per_m2": 0.96, "asymmetry": 0.29, "isotope": "9Be", "quadrupole_coupling_size_MHz": 1.23, "highest_NQR_line_MHz": 0.622}, "Cl1": {"Vzz_1e21_V_per_m2": -7.34, "asymmetry": 0.92, "Vzz_axis": "at 89° to its shortest bond (to Be)", "isotope": "35Cl", "quadrupole_coupling_size_MHz": 14.5, "highest_NQR_line_MHz": 8.22}, "Cl2": {"Vzz_1e21_V_per_m2": 8.63, "asymmetry": 0.35, "Vzz_axis": "towards a neighbouring Be", "isotope": "35Cl", "quadrupole_coupling_size_MHz": 17.0, "highest_NQR_line_MHz": 8.7}, "Cl3": {"Vzz_1e21_V_per_m2": 7.27, "asymmetry": 0.89, "Vzz_axis": "towards a neighbouring Be", "isotope": "35Cl", "quadrupole_coupling_size_MHz": 14.4, "highest_NQR_line_MHz": 8.07}}}, "ground_state": {"method": "r²SCAN+rVV10", "program": "dft", "energy_above_hull_meV_per_atom": 87, "magnetic_order": "none"}, "notes_on_the_results": {"notes": ["By Löwdin's projections, Cl1's p orbital along the axis of Vzz holds 1.88 electrons, and the two across it 1.76 each on average; Cl2's p orbital along the axis of Vzz holds 1.70 electrons, and the two across it 1.84 each on average; Cl3's p orbital along the axis of Vzz holds 1.71 electrons, and the two across it 1.85 each on average. These counts move charge from anions to cations, so they compare only between sites with like neighbours, and to about 0.03 electron. In our tests an imbalance of under 0.2 electron followed the gradient poorly.", "Where the asymmetry is near 1, Vzz's sign and axis say little.", "The remaining notes are on the crystal's structure and ground state.", "The crystal's relaxation moved far from the starting structure."]}, "run_times": {"this_property": ["r²SCAN+rVV10 single point with electric field gradients (20 atoms, 80 k-points): 22 s on 16 vCPUs (Intel Xeon).", "r²SCAN+rVV10 single point (20 atoms, 80 k-points): 22 s on 16 vCPUs (Intel Xeon).", "Together these used 12 vCPU-minutes."]}}